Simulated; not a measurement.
{"formula": "Ni2PTe2", "space_group": "P6_3/mmc", "property": "electric field gradients and quadrupole couplings", "method": {"name": "r²SCAN+rVV10", "program": "dft", "known_error": "In our tests on 74 crystals, 83 quadrupole couplings of various elements lay typically 10% from the measured ones, and within 25% four times in five, though small ones can be far off."}, "notes": ["Spin–orbit coupling is left out, which can move the gradients at and beside Te. In our tests it moved some heavy elements' by next to nothing, and Bi's in Bi₂Se₃ by over half."], "caution": "Some of these results are doubtful; see the notes after them.", "values": {"sites": null}, "structure": {"cell": {"a": 3.565, "c": 17.787}, "sites": [["Ni", "4e", 0, 0, 0.1837], ["P", "2c", "1/3", "2/3", 0.25], ["Te", "4f", "1/3", "2/3", 0.6014]], "relaxed_in": "r²SCAN+rVV10", "starting_structure": "a guess, made by putting other elements into another crystal's structure, and relaxing or resizing it with learned potentials"}, "ground_state": {"method": "r²SCAN+rVV10", "program": "dft", "energy_above_hull_meV_per_atom": 79, "magnetic_order": "none"}, "notes_on_the_results": {"notes": ["The gradients are for atoms at rest. Vzz is the tensor's principal value of largest size, in 10²¹ V/m², and η its asymmetry. C_Q is the size of eQVzz/h, for ⁶¹Ni, which has spin 3/2 and Q = +162 mb (Stone, IAEA, INDC(NDS)-0833, 2021). None is given as a value, since a gradient at Ni didn't settle.", "The gradient at Ni didn't settle, since its Vzz of about −0.29 changes by 0.18 on a coarser mesh of k-points.", "Vzz at other sites: P +4.87, Te −10.5.", "At another element's site that isn't called unsure, a coarser mesh of k-points may change the gradient by up to a quarter, or by 0.04 × 10²¹ V/m² where it is small."]}, "run_times": {"this_property": ["r²SCAN+rVV10 single point with electric field gradients, 2 runs (10 atoms): 12 s (1,296 k-points) and 15 s (2,645 k-points) on 16 vCPUs (AMD EPYC)."]}}